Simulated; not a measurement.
{"formula": "CeGaO3", "space_group": "Pnma", "property": "orbital make-up of the electronic states", "method": {"name": "r²SCAN+U (U = 1 eV on Ce), with Löwdin's projections of the states", "program": "dft", "known_error": "We haven't tested it with a U on an f shell, and without a U another choice of orbitals often changes a share by 10 to 60% of itself, and typically moves a centre by 0.1 eV, or by 0.3 for an early metal's d and 0.7 for a metal's p."}, "notes": ["The DFT code projects the states on free atoms' orbitals, made orthogonal by Löwdin's method, and our own script averages over energy, so counts and shares are approximate.", "A shell's centre is the mean energy of the middle 80% of its filled states, over all its element's atoms, and its marks are the means around their 10% and 90% points. Its count includes its share of the bonds, so a formally empty shell has one too.", "What a shell has below the lowest energy that is counted, as in the 2s bands of N, O and F, is left out, so its count can be short.", "Energies are from the valence-band top, and states are counted down to −12 eV, or −17 for Ga 4s. A shell may have gaps between its marks, so its centre is a mean and needn't be a level. Weight in a distant band can pull a mark far out, and the centre too.", "The U lowers the filled states of the shell that it acts on and raises the empty ones, so these figures depend on its size.", "The shares of the highest filled and the lowest empty state are means over any states that are degenerate with them. Those within 0.3 eV can differ, since a flatter band nearby can outweigh that state.", "The rest of the states lies in shells that aren't named, such as most elements' outer s, or in no orbital, as between the atoms. Most metals' empty p shells aren't projected on, so their neighbours' counts and shares take in part of that weight.", "The d shell of Ce is wide enough to take in part of the neighbours' states, so its weight in the filled states can be too high.", "These states are calculated without spin–orbit coupling, which would split Ce 4f.", "The remaining notes are on the crystal's structure and ground state.", "In our tests on UO₂, CeO₂ and CeF₃, the gap in r²SCAN+U was about 1 to 3 eV too narrow (against the measured gaps in Chen and Kaltsoyannis, J. Phys. Chem. C 126, 11426, 2022; Lukens et al., Chemical Science, 2023; and Itoh et al., Journal of Luminescence, 2009).", "r²SCAN+U can choose the wrong magnetic order, or give one to a crystal that really has none."], "caution": "The crystal's structure or ground state is in some doubt; see the notes after the results.", "values": {"filled_shells": {"Ce 5d": {"electrons_per_atom": 1.1, "centre_eV": -4.87, "lower_mark_eV": -7.1, "upper_mark_eV": -3.4}, "Ce 4f": {"electrons_per_atom": 1.2, "centre_eV": -0.44, "lower_mark_eV": -3.8, "upper_mark_eV": -0.1}, "Ga 4s": {"electrons_per_atom": 0.5, "centre_eV": -8.35, "lower_mark_eV": -10.6, "upper_mark_eV": -5.4}, "Ga 4p": {"electrons_per_atom": 0.7, "centre_eV": -6.04, "lower_mark_eV": -7.9, "upper_mark_eV": -4.2}, "O 2p": {"electrons_per_atom": 4.9, "centre_eV": -4.39, "lower_mark_eV": -7.1, "upper_mark_eV": -3.0}}, "shares_within_0.3_eV_of_the_valence_band_top_percent": {"Ce 4f": 98, "O 2p": 2}, "shares_within_0.3_eV_of_the_conduction_band_bottom_percent": {"Ce 4f": 96, "Ce 5d": 2, "O 2p": 1, "the rest": 1}, "shares_of_the_highest_filled_state_percent": {"Ce 4f": 96, "O 2p": 3}, "shares_of_the_lowest_empty_state_percent": {"Ce 4f": 85, "Ga 4s": 5, "O 2p": 2, "Ce 5d": 2, "Ga 4p": 1, "the rest": 5}, "other_spins_edge_below_the_valence_band_top_eV": 2.67, "other_spins_edge_above_the_conduction_band_bottom_eV": 0.07, "top_and_bottom_have_opposite_spins": false}, "structure": {"cell": {"a": 5.516, "b": 7.771, "c": 5.463}, "sites": [["Ce", "4c", 0.0296, 0.25, 0.4934], ["Ga", "4a", 0, 0, 0], ["O", "4c", 0.4863, 0.25, 0.5736], ["O", "8d", 0.2156, 0.539, 0.7154]], "relaxed_in": "r²SCAN+U (U = 1 eV on Ce)", "starting_structure": "a calculated one from the Open Quantum Materials Database"}, "ground_state": {"method": "r²SCAN+U", "program": "dft", "energy_above_hull_meV_per_atom": 0, "magnetic_order": "ferromagnetic", "kind_of_order_is_decided_in_this_method": false}, "notes_on_the_results": {"notes": ["The remaining notes are on the crystal's structure and ground state.", "The magnetic order is undecided, since the lowest states are too close to rank with confidence.", "The electrons with a U may settle in several states, and this is the lowest that a search found in this cell."]}, "run_times": {"this_property": ["r²SCAN+U single point with density of states (20 atoms, 100 k-points, 700-point k-mesh for the density of states, spin-polarised): 79 s on 16 vCPUs (AMD EPYC)."]}}